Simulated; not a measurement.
{"formula": "HgCl", "space_group": "I4/mmm", "property": "the electronic and static permittivities, Born charges and optical vibrations at Γ", "method": {"name": "the dielectric response, starting from the crystal as relaxed in HSE06+D3", "program": "our DFT code", "run_in": "HSE06+D3", "as_run": ["Our DFT code calculated the response to a field and the vibrations at Γ by perturbation theory in HSE06+D3, for the relaxed crystal."], "by_quantity": ["birefringence: HSE06+D3, of the electrons alone, at long wavelengths; in size", "refractive index: HSE06+D3, of the electrons alone, at long wavelengths"], "in_general": "Perturbation theory gives the electronic permittivity and, except in most magnets, the Born charges. Where it can't take the ground state's functional, another stands in. Harmonic vibrations give the ions' part. Against measurements, r²SCAN's electronic permittivity was typically 5% off (HSE06's 2%), at worst 31% high or 66% low, and the top frequency 3%. Across 120 crystals, r²SCAN's static permittivity was typically 4% off below 20, and 21% above. Our DFT code gives the electrons' response and force constants. A repeat uses VASP. Our own scripts take slopes where runs give only forces or Berry phases, impose symmetry and sum rules, find the modes, and apply Gonze and Lee's formulas."}, "notes": ["Our DFT code calculated the response to a field and the vibrations at Γ by perturbation theory in HSE06+D3, for the relaxed crystal."], "structure": {"cell": {"a": 4.443, "c": 10.96}, "sites": [["Hg", "4e", 0, 0, 0.1165], ["Cl", "4e", 0, 0, 0.3382]], "relaxed_in": "HSE06+D3", "starting_structure": "a measured one from the Crystallography Open Database"}, "values": {"electronic_permittivity": 4.52, "static_permittivity": 12.3, "refractive_index": 2.126, "birefringence": 0.545, "lowest_optical_vibration_at_Γ_in_cm⁻¹": 40, "highest_vibration_at_Γ_without_the_longitudinal_shift_in_cm⁻¹": 277, "highest_vibration_at_Γ_with_the_longitudinal_shift_in_cm⁻¹": 289}, "notes_on_the_results": {"notes": ["Electronic permittivity ε∞, with the ions held: 3.72 in the plane of a and b and 6.12 along c, with a mean of 4.52. Well below the gap and above the vibrations, the mean gives a refractive index of 2.126, and the birefringence is 0.545, with the higher index for a field along c.", "Born charges in e, as means over directions: Hg +1.65 (principal values +1.31, +1.31 and +2.34), Cl −1.65 (principal values −2.34, −1.31 and −1.31).", "Static permittivity, with the ions free and the cell held: 14.0 in the plane of a and b and 9.05 along c, with a mean of 12.3. Of the 7.80 that the ions add to the mean, 6.82 comes from the vibration at 71 cm⁻¹ (kinetic energy 85% Cl and 15% Hg) and 0.98 from that at 237 cm⁻¹ (85% Cl and 15% Hg). The polar vibrations' mean frequency, weighted by what each adds and taken over inverse squares, is 76 cm⁻¹.", "Optical vibrations at Γ, without the longitudinal shift, in cm⁻¹: 40 (×2), 71* (×2), 138 (×2), 164, 237*, 277. Those marked * are infrared-active. The lowest one's kinetic energy is 99% Hg, and the highest one's 72% Cl and 28% Hg. With the field that a long polar wave brings, the highest frequency in any direction is 289 cm⁻¹, and that vibration's kinetic energy is 85% Cl and 15% Hg."]}, "run_times": {"this_calculation": ["Our DFT code, HSE06+D3 DFPT Γ-point phonons with their ground state (4 atoms, 75 k-points): 62 s on 16 vCPUs (AMD EPYC).", "Our DFT code, HSE06 single point (4 atoms, 32 k-points): 6 s on 16 vCPUs (Intel Xeon).", "Our DFT code, HSE06 DFPT permittivity and Born charges with their ground state, 2 runs (4 atoms): 63 s (32 k-points) and 71 min (147 k-points) on 16 vCPUs.", "Together these used 20 vCPU-hours."]}}